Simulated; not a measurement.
{"step": "PH* → H* + P*", "face": "Co(0001)", "about": "Part of a network of reactions for the thermal atomic layer deposition of Co on itself. The slab was cut from the crystal at rev-vdW-DF2's lattice (a = 2.478, c = 4.003 Å), and is 6.0 Å thick, with its lowest 50% of atoms held. It's a magnet in rev-vdW-DF2, with up to 1.7 μB on an atom, and the learned potentials that proposed its structures take no spin. In rev-vdW-DF2's tests of this slab with Cl, CO and an adatom, a finer k-mesh than the energies' moved an energy of adsorption by up to 0.02 eV (1.2%), a wider cell (where the site was the same) by 0.01 eV (0.7%), and more held layers by 0.02 eV (0.9%), where the percentages are of those energies' mean size. r²SCAN+rVV10 makes the clean slab a stronger magnet than rev-vdW-DF2 does (1.80 μB an atom against 1.67), and can stand apart on it: counted from CH₄ and H₂, it puts a C atom 0.67 eV higher, against at most 0.13 on the pure metals without spin.", "method": "Plane-wave PAW DFT in our DFT code. rev-vdW-DF2 made the structures and vibrations, from starts that learned potentials proposed, and r²SCAN+rVV10, optB88-vdW and RPBE are single points on those structures. optB88-vdW is close kin to rev-vdW-DF2, so their agreement shows little, and RPBE has no dispersion, so it binds large fragments too weakly. A star marks what is adsorbed. Each fragment is alone in its cell on a clean face, where a film that grows is crowded and rough. Energies are electronic, with no zero-point energy unless they say so. The slab is Co64, with its lowest 32 atoms held, in a cell of 0.85 nm² by 22.5 Å, with a dipole correction. Its k-mesh is 2×2 shifted for structures and 3×3 shifted for energies, which are extrapolated from a Gaussian smearing of 0.2 eV. Each energy had a search for lower electronic states. rev-vdW-DF2's also tested for a magnet, and the other methods have spin only where it found one. Wavenumbers are with the slab held still, so by the reduced mass the stretch of a bond to one of its atoms is too low, by up to about half where that atom is much the lighter. Reactants and products are each at their lowest found, and apart, from runs that aren't among those timed here. Atoms count as bonded within 1.22 times the sum of their covalent radii plus 0.1 Å, and hollows of different stacking aren't told apart.", "search": "The learned potential PET-MAD began 18 scans and 40 guesses with the bonds half made, and refined the lowest, which it also tried at 24 other places. Another learned potential climbed from 32 copies of the lowest tops. DFT tried 2 of the lowest paths, and a lower one may exist. Moves between sites and conformers are taken to be faster than the step. One calculator jumped between all these structures, which is the likely cause of any warning on its trajectory's energy.", "known_errors": ["Against 15 barriers of small molecules on Ru, Rh, Ir and NiAl, derived from measurements (three are those of functionals that match molecular beams, one of them RPBE), the mean absolute error was 0.41 eV (46% of the mean size) in rev-vdW-DF2, 0.50 (55%) in r²SCAN+rVV10, 0.35 (39%) in optB88-vdW and 0.16 (18%) in RPBE. On average rev-vdW-DF2 put the 7 from the gas 0.56 eV (77%) too low, the 5 splittings on the surface 0.29 eV (31%) too low and the 3 recombinations 0.28 eV (22%) too high. In rev-vdW-DF2, 29 differences between them of over 0.2 eV (0.87 on average) were 58% off, and 86% had the right sign. So rev-vdW-DF2 missed our pass mark (0.2 eV and 25%, with differences under 50% off and 85% right in sign). RPBE met it. Trends between faces are barely tested. No measured case had a halogen, a precursor or a large ligand, or was on Mo or a silicide.", "A random 162 steps were searched again on PET-MAD alone, about three times as hard and from another seed. In rev-vdW-DF2 its top was over 0.1 eV lower (about 14% of a typical barrier) in 24, and that much higher in 11. Only 10 of the lower ones were converged saddles that lead to the products, and those were at most 0.5 eV lower.", "As a test of the program alone, VASP made r²SCAN+rVV10 single points on the same structures for 1099 steps of smaller fragments without spin. Its barriers differed from our DFT code's by a mean 0.004 eV (0.6% of their mean size), and by at most 0.03."], "outcome": "On the lowest proposed path DFT couldn't converge this step's saddle, so the barrier is only an estimate, which may be too high or too low. The top is no stationary point: DFT relaxed it with its reacting coordinates held where PET-MAD's path was highest, and with springs on any other bond within the adsorbate that was about to part. ", "reaction_energy_eV": {"rev-vdW-DF2": -0.56, "r²SCAN+rVV10": -0.5, "optB88-vdW": -0.55, "RPBE": -0.48, "range": "0.08 eV, 15% of their mean size (0.06 eV without RPBE)", "signs": "agree"}, "in_rev-vdW-DF2": {"apart": {"PH*": "P to 3 Co", "H*": "H to 3 Co", "P*": "P to 3 Co"}, "at_the_top": {"bonds_to_the_slab_Å": {"P1–Co(s)": [2.18, 2.19, 2.35]}, "own_bonds_Å": {"P1–H2": 1.45}, "bader_charge_e": -0.23, "bader_charges_e": {"P1": 0.14, "H2": -0.38}, "work_function_eV": {"clean": 5.21, "with_it": 5.1}, "d_band_centre_of_the_bonded_atoms_when_clean_eV": -1.39, "moment_of_the_cell_μB": {"clean": 106.89, "with_it": 105.76}, "largest_move_of_a_slab_atom_Å": 0.09, "wavenumbers_cm-1": "490i 143 206 303 403 2146", "structure_Å": "P1 0.00 0.00 1.70; H2 -0.02 1.31 2.31; Co(s) -1.31 -0.55 0.04; Co(s) 1.31 -0.54 0.04; Co(s) 0.01 1.66 0.05"}}, "run_times": ["a search for a fragment's poses with the learned potential PET-MAD (66 atoms): 144 s on 16 vCPUs (Intel Xeon).", "a search for a step's saddles with the learned potential PET-MAD (66 atoms): 510 s on 16 vCPUs (Intel Xeon).", "rev-vdW-DF2 search for a saddle and its ends in our DFT code, with the learned potential PET-MAD choosing the steps (66 atoms): 2,367 s on 16 vCPUs (AMD EPYC).", "rev-vdW-DF2 relaxation of a slab in our DFT code (64 atoms): 82 s on 16 vCPUs (Intel Xeon).", "rev-vdW-DF2 single point on a slab in our DFT code, with a search for lower electronic states, 3 runs (64 to 66 atoms): 138 to 354 s each on 16 vCPUs (Intel Xeon).", "r²SCAN+rVV10 single point on a slab in our DFT code, with a search for lower electronic states, 2 runs (64 to 66 atoms): 241 to 355 s each on 16 vCPUs (AMD EPYC, Intel Xeon).", "optB88-vdW single point on a slab in our DFT code, with a search for lower electronic states, 2 runs (64 to 66 atoms): 138 to 277 s each on 16 vCPUs (AMD EPYC, Intel Xeon).", "RPBE single point on a slab in our DFT code, with a search for lower electronic states, 2 runs (64 to 66 atoms): 77 to 124 s each on 16 vCPUs (AMD EPYC).", "searches for saddles and their ends with a learned potential, and not DFT (66 atoms): 31 s on one shared H100.", "rev-vdW-DF2 force constants of an adsorbate by finite differences in our DFT code (66 atoms): 220 s on 16 vCPUs (AMD EPYC)."]}